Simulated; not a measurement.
{"material": "amorphous Al₀.₈Si₀.₂O₀.₉₇N₀.₄₂ on Si", "family": "amorphous insulators on silicon, germanium and other cubic channels", "design": {"channel": "Si", "host": "Al", "guest": "Si", "share": 0.2, "nitrogen": 0.3}, "what": "one cell of amorphous Al₀.₈Si₀.₂O₀.₉₇N₀.₄₂", "formula": "Al42N22O52Si11", "method": "Quenched from the melt with the learned potential PET-MAD, which also gave the vibrations, and relaxed with its cell in r²SCAN (our DFT code). The gap with vibrations is from one snapshot, so its difference from the gap at rest is noisy. A gap is at Γ. It passes over one filled level for every 20 anions, and up to as many empty ones that are spread over fewer than ten atoms. Our DFT code is version 0.2.0, and VASP is version 6.6.1, in our patched build r10. PET-MAD gives forces in two ways, as the gradient of its energy and by a quicker direct prediction, which needn't agree with it. This cell was quenched with the gradient, and the glasses in the method's own check against measurements with the direct forces. The optical permittivity is from r²SCAN in VASP.", "check_against_measurements": {"summary": "This method failed its check, against internal photoemission from one group on 12 channels and photoemission from seven groups on silicon. Between channels, a change in the insulator's conduction edge over the channel's valence edge was 0.68 eV off (root mean square), where 0.5 was allowed and predicting no change gives 0.70. A change of insulator was 0.69 eV off for electrons, against 0.64, and 0.87 for holes, against 0.92. Without silica, both were about twice as far off as predicting no change. Against internal photoemission, the conduction edges of insulators other than silica lay 0.5 eV too low on silicon, on average, and 0.5 eV too high on germanium. Barriers for holes were 0.7 eV too high on average, and Al₂O₃'s and HfO₂'s on silicon 0.9 to 2.3 eV too high. Nine of the alloy channels weren't compared, SiGe among them. The channel's gap, which the barrier for electrons subtracts, is unchecked, as are the density, the permittivity and the bonds.", "properties": {}}, "caveats": ["By our own rule, a cell is partly crystallised if its cations' strongest Bragg peak is over half a perfect crystal's. Glassy ones have 0.15 to 0.4 of it, and some lie between.", "The hybrid's gaps of these glasses can miss those of real films by about 2 eV either way. Silica's is 9.9 eV against a measured 8.9 (Afanas'ev and Stesmans, 2000)."], "quench_ps": 13.8, "partly_crystallised": false, "density_g_cm3": 3.02, "optical_permittivity_zz": 3.127, "gap_ev": {"r2scan": 3.858, "hse06": 4.785, "dielectric_dependent_pbe0": 6.168, "dielectric_dependent_pbe0_with_vibrations": 6.147}, "cations": {"Al": {"anions_around": 4.262, "median_bond_angstrom": 1.828}, "Si": {"anions_around": 4.0, "median_bond_angstrom": 1.694}}, "largest_force_left_ev_angstrom": 0.046, "structure_from_learned_potential": {"lattice_angstrom": [[11.259, 0.0, 0.0], [0.0, 11.259, 0.0], [0.0, 0.0, 11.259]], "sites_fractional": [["Al", 0.9651, 0.2553, 0.0958], ["N", 0.7347, 0.433, 0.3283], ["O", 0.5305, 0.5378, 0.4195], ["Si", 0.8158, 0.758, 0.6271], ["Al", 0.1815, 0.0378, 0.4849], ["Al", 0.1155, 0.3914, 0.7593], ["O", 0.6855, 0.7701, 0.5511], ["Al", 0.4545, 0.3937, 0.9447], ["O", 0.4213, 0.3854, 0.7983], ["O", 0.7457, 0.9705, 0.4017], ["N", 0.2219, 0.2753, 0.7267], ["N", 0.5577, 0.2766, 0.0043], ["Al", 0.2095, 0.7079, 0.7266], ["N", 0.7609, 0.687, 0.9699], ["Al", 0.8429, 0.5556, 0.0266], ["N", 0.5473, 0.9557, 0.6814], ["Al", 0.0646, 0.7618, 0.9312], ["N", 0.0897, 0.3372, 0.4722], ["N", 0.5399, 0.5567, 0.1913], ["O", 0.3015, 0.6225, 0.1771], ["O", 0.3573, 0.4052, 0.5783], ["Al", 0.3757, 0.0886, 0.0274], ["Si", 0.4042, 0.5506, 0.1064], ["O", 0.8625, 0.1017, 0.8147], ["O", 0.5444, 0.0946, 0.4655], ["N", 0.1517, 0.1201, 0.335], ["O", 0.8992, 0.5781, 0.1778], ["O", 0.0036, 0.2617, 0.7453], ["Si", 0.1189, 0.1694, 0.7149], ["Al", 0.5857, 0.6976, 0.2578], ["O", 0.2124, 0.8072, 0.9354], ["O", 0.768, 0.9594, 0.0504], ["Al", 0.6971, 0.0971, 0.492], ["Al", 0.2555, 0.3802, 0.4434], ["Al", 0.8393, 0.2411, 0.7146], ["N", 0.8236, 0.3702, 0.582], ["Al", 0.9826, 0.0457, 0.8945], ["Al", 0.5072, 0.9817, 0.8356], ["O", 0.7081, 0.1259, 0.1711], ["O", 0.6453, 0.0503, 0.889], ["Al", 0.2328, 0.8642, 0.083], ["O", 0.2702, 0.8572, 0.7237], ["N", 0.345, 0.2431, 0.4024], ["Al", 0.058, 0.7574, 0.4671], ["Al", 0.7292, 0.7222, 0.8196], ["Al", 0.8345, 0.5643, 0.3217], ["O", 0.1844, 0.3538, 0.2738], ["O", 0.8113, 0.2977, 0.0805], ["Al", 0.7564, 0.8061, 0.0744], ["N", 0.3266, 0.1941, 0.146], ["Al", 0.6938, 0.8246, 0.4069], ["O", 0.0698, 0.6404, 0.0397], ["Al", 0.4694, 0.5884, 0.7915], ["O", 0.3775, 0.8376, 0.148], ["O", 0.9805, 0.8948, 0.9466], ["N", 0.0841, 0.3593, 0.0506], ["N", 0.7676, 0.2033, 0.3836], ["Si", 0.3632, 0.3091, 0.6901], ["O", 0.2483, 0.0021, 0.0176], ["Al", 0.5025, 0.2444, 0.423], ["O", 0.929, 0.5544, 0.4401], ["Al", 0.4304, 0.5518, 0.5457], ["O", 0.6081, 0.3225, 0.5095], ["O", 0.9175, 0.7786, 0.5308], ["O", 0.0364, 0.4912, 0.6665], ["Al", 0.6157, 0.6129, 0.0312], ["Al", 0.403, 0.8768, 0.3048], ["O", 0.3092, 0.7827, 0.3823], ["Al", 0.9743, 0.4365, 0.5293], ["Al", 0.2495, 0.6461, 0.3254], ["O", 0.546, 0.8238, 0.3449], ["O", 0.4647, 0.8549, 0.9226], ["Si", 0.0823, 0.2678, 0.3399], ["O", 0.3599, 0.0192, 0.3009], ["N", 0.7895, 0.8537, 0.7415], ["O", 0.1225, 0.0609, 0.8192], ["O", 0.1682, 0.4884, 0.8707], ["N", 0.5186, 0.0148, 0.0819], ["O", 0.9803, 0.1044, 0.0402], ["N", 0.4738, 0.5676, 0.9613], ["O", 0.4344, 0.1928, 0.6516], ["O", 0.1745, 0.7263, 0.5685], ["O", 0.5603, 0.5198, 0.6692], ["Si", 0.58, 0.4608, 0.309], ["Al", 0.3078, 0.8166, 0.5495], ["N", 0.3619, 0.4093, 0.0828], ["Si", 0.0694, 0.4885, 0.9753], ["Al", 0.2534, 0.9532, 0.8556], ["Al", 0.7417, 0.0099, 0.7555], ["O", 0.968, 0.2563, 0.2533], ["O", 0.0999, 0.0972, 0.5962], ["O", 0.3227, 0.9782, 0.5322], ["Si", 0.6579, 0.0574, 0.044], ["Al", 0.4533, 0.0539, 0.5898], ["O", 0.7318, 0.6948, 0.3227], ["O", 0.0587, 0.6999, 0.7881], ["O", 0.0994, 0.9107, 0.4314], ["O", 0.7413, 0.3447, 0.802], ["O", 0.7518, 0.1196, 0.6349], ["O", 0.7039, 0.4809, 0.023], ["O", 0.0919, 0.6822, 0.3251], ["O", 0.5763, 0.7132, 0.7803], ["Si", 0.495, 0.8666, 0.0613], ["Al", 0.9549, 0.9446, 0.1024], ["Al", 0.7058, 0.3368, 0.9624], ["O", 0.9331, 0.0099, 0.2495], ["N", 0.9361, 0.5006, 0.9086], ["Al", 0.0801, 0.974, 0.2892], ["N", 0.6002, 0.7714, 0.1121], ["Al", 0.7137, 0.4676, 0.6806], ["O", 0.3316, 0.6107, 0.7243], ["Al", 0.5563, 0.7969, 0.6478], ["Al", 0.9534, 0.5797, 0.7678], ["Al", 0.0152, 0.7076, 0.183], ["Al", 0.8034, 0.0734, 0.2925], ["N", 0.0995, 0.8662, 0.1677], ["N", 0.5538, 0.3131, 0.2723], ["O", 0.4409, 0.7281, 0.5658], ["O", 0.3784, 0.0656, 0.8629], ["O", 0.8877, 0.8025, 0.1548], ["Al", 0.722, 0.2836, 0.2273], ["N", 0.8057, 0.6193, 0.7052], ["Si", 0.7427, 0.3357, 0.4572], ["O", 0.2945, 0.5368, 0.425], ["Al", 0.2261, 0.3327, 0.1251], ["Al", 0.4652, 0.2885, 0.1411], ["Si", 0.3011, 0.149, 0.2935]]}, "structure_after_r2scan": {"lattice_angstrom": [[11.259, 0.193, -0.114], [0.193, 11.148, -0.138], [-0.114, -0.138, 11.316]], "sites_fractional": [["Al", 0.9685, 0.2583, 0.0984], ["N", 0.7348, 0.4327, 0.3318], ["O", 0.5245, 0.5273, 0.4289], ["Si", 0.8146, 0.758, 0.6268], ["Al", 0.1782, 0.042, 0.4832], ["Al", 0.1159, 0.3883, 0.7626], ["O", 0.6829, 0.7683, 0.5502], ["Al", 0.4575, 0.3899, 0.9476], ["O", 0.4214, 0.3827, 0.8024], ["O", 0.7467, 0.9666, 0.3987], ["N", 0.2234, 0.2684, 0.7294], ["N", 0.5671, 0.2699, 0.0095], ["Al", 0.2073, 0.7102, 0.7236], ["N", 0.7612, 0.6882, 0.9645], ["Al", 0.8444, 0.5557, 0.0233], ["N", 0.5424, 0.9534, 0.6797], ["Al", 0.0663, 0.7588, 0.9308], ["N", 0.0942, 0.336, 0.4746], ["N", 0.5398, 0.559, 0.1966], ["O", 0.2991, 0.6213, 0.1795], ["O", 0.3522, 0.404, 0.5844], ["Al", 0.3674, 0.0876, 0.0275], ["Si", 0.4069, 0.5516, 0.1091], ["O", 0.8585, 0.1055, 0.8193], ["O", 0.5477, 0.0936, 0.4647], ["N", 0.1549, 0.1207, 0.3325], ["O", 0.9001, 0.5767, 0.1754], ["O", 0.0039, 0.2607, 0.7489], ["Si", 0.1192, 0.1653, 0.7177], ["Al", 0.5932, 0.7022, 0.2486], ["O", 0.2137, 0.8013, 0.9328], ["O", 0.7639, 0.9663, 0.0442], ["Al", 0.7009, 0.0984, 0.4913], ["Al", 0.2553, 0.3816, 0.447], ["Al", 0.8404, 0.2396, 0.7164], ["N", 0.8277, 0.3686, 0.584], ["Al", 0.9821, 0.0462, 0.895], ["Al", 0.501, 0.9839, 0.832], ["O", 0.7048, 0.1287, 0.1721], ["O", 0.6377, 0.0527, 0.8843], ["Al", 0.2338, 0.8595, 0.0811], ["O", 0.2682, 0.8585, 0.7229], ["N", 0.3481, 0.2434, 0.404], ["Al", 0.0539, 0.7633, 0.4662], ["Al", 0.7294, 0.7244, 0.816], ["Al", 0.838, 0.5601, 0.319], ["O", 0.1851, 0.3585, 0.2773], ["O", 0.813, 0.2978, 0.0829], ["Al", 0.7568, 0.8127, 0.0672], ["N", 0.3274, 0.1954, 0.1487], ["Al", 0.6943, 0.8224, 0.4086], ["O", 0.072, 0.6391, 0.04], ["Al", 0.4688, 0.5877, 0.7934], ["O", 0.3812, 0.8352, 0.145], ["O", 0.9799, 0.8945, 0.9446], ["N", 0.0862, 0.3598, 0.0535], ["N", 0.7724, 0.1999, 0.3843], ["Si", 0.3622, 0.3068, 0.693], ["O", 0.2456, 0.9983, 0.0184], ["Al", 0.5055, 0.2463, 0.4232], ["O", 0.9304, 0.5507, 0.4399], ["Al", 0.4235, 0.5505, 0.5505], ["O", 0.6142, 0.3173, 0.5124], ["O", 0.9133, 0.781, 0.5302], ["O", 0.0388, 0.4889, 0.6686], ["Al", 0.617, 0.6193, 0.0212], ["Al", 0.4006, 0.8715, 0.3048], ["O", 0.3062, 0.7837, 0.3815], ["Al", 0.976, 0.435, 0.5315], ["Al", 0.2472, 0.6456, 0.3271], ["O", 0.5464, 0.8224, 0.3434], ["O", 0.4605, 0.8582, 0.9207], ["Si", 0.0853, 0.2721, 0.3397], ["O", 0.3667, 0.018, 0.2986], ["N", 0.7877, 0.855, 0.7419], ["O", 0.1199, 0.0576, 0.82], ["O", 0.1718, 0.4833, 0.8755], ["N", 0.5158, 0.02, 0.0789], ["O", 0.983, 0.1053, 0.0409], ["N", 0.4721, 0.5675, 0.9635], ["O", 0.4395, 0.1913, 0.6537], ["O", 0.1722, 0.7307, 0.5666], ["O", 0.5597, 0.5145, 0.6751], ["Si", 0.5783, 0.4625, 0.3138], ["Al", 0.3048, 0.8187, 0.5504], ["N", 0.3666, 0.4082, 0.0843], ["Si", 0.0722, 0.4875, 0.9766], ["Al", 0.2524, 0.9502, 0.8571], ["Al", 0.7378, 0.0133, 0.7566], ["O", 0.9698, 0.2655, 0.2541], ["O", 0.0957, 0.0945, 0.5975], ["O", 0.3207, 0.98, 0.5303], ["Si", 0.6499, 0.0698, 0.0392], ["Al", 0.4547, 0.0539, 0.5836], ["O", 0.7356, 0.6937, 0.3205], ["O", 0.0589, 0.6992, 0.786], ["O", 0.0945, 0.9149, 0.4285], ["O", 0.742, 0.3456, 0.8035], ["O", 0.7528, 0.1184, 0.6357], ["O", 0.7048, 0.4842, 0.019], ["O", 0.0881, 0.684, 0.3251], ["O", 0.5756, 0.7128, 0.7802], ["Si", 0.4947, 0.871, 0.0593], ["Al", 0.9531, 0.9471, 0.0988], ["Al", 0.7101, 0.3358, 0.963], ["O", 0.9332, 0.0145, 0.2455], ["N", 0.9394, 0.5006, 0.9058], ["Al", 0.0806, 0.975, 0.2858], ["N", 0.6039, 0.7744, 0.107], ["Al", 0.7143, 0.4657, 0.6815], ["O", 0.3315, 0.6104, 0.7213], ["Al", 0.5539, 0.7932, 0.6465], ["Al", 0.954, 0.58, 0.7675], ["Al", 0.015, 0.7086, 0.1815], ["Al", 0.7983, 0.0674, 0.2906], ["N", 0.1008, 0.8646, 0.1647], ["N", 0.5545, 0.3134, 0.275], ["O", 0.4376, 0.7256, 0.5659], ["O", 0.3703, 0.0679, 0.8652], ["O", 0.8879, 0.806, 0.1491], ["Al", 0.7245, 0.2838, 0.2293], ["N", 0.806, 0.6189, 0.7014], ["Si", 0.746, 0.3339, 0.4588], ["O", 0.2913, 0.5382, 0.4297], ["Al", 0.2292, 0.3374, 0.1296], ["Al", 0.4685, 0.2832, 0.1431], ["Si", 0.304, 0.1486, 0.2944]]}, "run_times": ["r²SCAN and HSE06 on the channel's crystal in our DFT code (8 atoms): 26 s on 16 vCPUs (Intel Xeon).", "melt and quench of the insulator on the channel with PET-MAD, 10 runs (245 atoms): 683 to 1,136 s each on 16 vCPUs (AMD EPYC, Intel Xeon).", "r²SCAN relaxation of the stack in our DFT code, 10 runs (245 atoms): 133 to 313 s each on 16 vCPUs (Intel Xeon).", "melt, quench and vibrations of the glass with PET-MAD, on its energy's gradient, 6 runs (127 atoms): 3,241 to 4,919 s each on 4 vCPUs (AMD EPYC, Intel Xeon).", "r²SCAN relaxation of the glass in our DFT code, 6 runs (127 atoms): 77 to 167 s each on 16 vCPUs (AMD EPYC).", "levels of the glass in our DFT code, once with HSE06 and twice with dielectric-dependent PBE0, 6 runs (127 atoms): 122 to 222 s each on 16 vCPUs (AMD EPYC, Intel Xeon)."]}